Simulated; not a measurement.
{"formula": "MoZn2", "space_group": "Fd-3m", "property": "electric field gradients and quadrupole couplings", "method": {"name": "r²SCAN", "program": "dft", "known_error": "In our tests on 74 crystals, 83 quadrupole couplings of various elements lay typically 10% from the measured ones, and within 25% four times in five, though small ones can be far off."}, "notes": ["The gradients are for atoms at rest. Vzz is the tensor's principal value of largest size. A coupling is the size of eQVzz/h, for the isotope's tabulated quadrupole moment Q (Stone, IAEA, INDC(NDS)-0833, 2021)."], "caution": "The crystal's structure or ground state is in some doubt; see the notes after the results.", "values": {"sites": {"Mo": {"Vzz_1e21_V_per_m2": 0.0}, "Zn": {"Vzz_1e21_V_per_m2": 0.39, "asymmetry": 0.0, "Vzz_axis": "along ⟨111⟩", "isotope": "67Zn", "quadrupole_coupling_size_MHz": 1.16, "highest_NQR_line_MHz": 0.347}}}, "structure": {"origin_choice": 2, "cell": {"a": 6.899}, "sites": [["Mo", "8a", 0.125, 0.125, 0.125], ["Zn", "16d", 0.5, 0.5, 0.5]], "relaxed_in": "r²SCAN", "starting_structure": "a calculated one from the Open Quantum Materials Database"}, "ground_state": {"method": "r²SCAN", "program": "dft", "energy_above_hull_meV_per_atom": 49, "magnetic_order": "none"}, "notes_on_the_results": {"notes": ["Among the atoms of Zn, Vzz lies along 4 different directions.", "The remaining notes are on the crystal's structure and ground state.", "Another structure of this formula, one built by analogy with a form of MoBe₂, in space group P6_3/mmc, lies 10 meV per atom below the crystal."]}, "run_times": {"this_property": ["r²SCAN single point with electric field gradients, 2 runs (6 atoms): 8 s (13×13×13 k-mesh) and 12 s (17×17×17 k-mesh) on 4 vCPUs (AMD EPYC)."]}}